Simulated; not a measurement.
{"formula": "KHF2", "space_group": "I4/mcm", "property": "the optical frequencies, with the atoms that move in each", "method": {"name": "lattice dynamics at Γ, starting from the crystal as relaxed in AM05", "program": "VASP 6.6.1", "run_in": "AM05", "as_run": ["VASP calculated the vibrations at Γ from displacements in AM05, for the relaxed crystal."], "in_general": "The harmonic frequencies at the zone centre of the primitive cell are calculated in the ground state's own method and magnetic order, for a metal or an insulator. They leave out the longitudinal shift, anharmonicity and the rest of the zone, so they can't show that a crystal is stable. Against 15 or more crystals' measurements, r²SCAN's and HSE06's highest frequency was typically 2 or 3% off, more if soft. Our DFT code gives the force constants, or VASP the forces on displaced atoms, from which our own scripts take them. The scripts impose the crystal's symmetry and the acoustic sum rule, and find the modes."}, "notes": ["VASP calculated the vibrations at Γ from displacements in AM05, for the relaxed crystal."], "values": {"lowest_optical_vibration_at_Γ_in_cm⁻¹": 96, "highest_vibration_at_Γ_without_the_longitudinal_shift_in_cm⁻¹": 1606}, "structure": {"cell": {"a": 5.71, "c": 6.883}, "sites": [["K", "4a", 0, 0, 0.25], ["H", "4d", 0, 0.5, 0], ["F", "8h", 0.142, 0.642, 0]], "relaxed_in": "AM05", "starting_structure": "a measured one from the Crystallography Open Database"}, "notes_on_the_results": {"notes": ["Optical vibrations at Γ in cm⁻¹, each with the element that has the largest share of its kinetic energy: 96 (97% F), 103 (×2, 75% K), 121 (×2, 75% F), 122 (×2, 54% F), 124 (100% F), 125 (50% K), 145 (84% K), 155 (×2, 93% F), 171 (84% F), 624 (100% F), 632 (100% F), 1212 (×2, 97% H), 1215 (98% H), 1261 (97% H), 1606 (×2, 98% H). In a polar crystal these are the transverse frequencies.", "Each element's frequency in cm⁻¹, if one of its atoms moved in every primitive cell, all in step, with the other atoms held, as a root mean square over sites and directions: K 109, H 1348 and F 316. The root mean square of all the frequencies at Γ, with the three acoustic ones as zero, is 712 cm⁻¹."]}, "run_times": {"this_calculation": ["VASP, AM05 forces in one displaced cell for Γ phonons, 7 runs (8 atoms, 5×5×5 k-mesh): 24 to 46 s each on 16 vCPUs (Intel Xeon), summing to 3.8 min."]}}